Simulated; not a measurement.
{"formula": "Tl3Mo10O30", "space_group": "C2/m", "property": "orbital make-up of the electronic states", "method": {"name": "r²SCAN+U (U = 2.7 eV on Mo), with Löwdin's projections of the states", "program": "our DFT code", "known_error": "In our tests on eleven compounds of Cr to Ni, VASP's U, which acts on other orbitals than our DFT code's, gave the d states 1 to 9 points more of the valence edge, in one made the lowest empty state another band's, and moved the d states' centre up by up to 0.4 eV and the anion's p down by up to 0.6 in the five where those were compared, while another choice of orbitals often changes a share by 10 to 60% of itself."}, "notes": ["Our DFT code projects the states on free atoms' orbitals, made orthogonal by Löwdin's method, and our own script averages over energy, so counts and shares are approximate.", "A shell's centre is the mean energy of the middle 80% of its filled states, over all its element's atoms, and its marks are the means around their 10% and 90% points. Its count includes its share of the bonds, so a formally empty shell has one too.", "What a shell has below the lowest energy that is counted, as in the 2s bands of N, O and F, is left out, so its count can be short.", "Energies are from the Fermi level, and states are counted down to −12 eV, or −17 for Tl 6s. A shell may have gaps between its marks, so its centre is a mean and needn't be a level. Weight in a distant band can pull a mark far out, and the centre too.", "The U lowers the filled states of the shell that it acts on and raises the empty ones, so these figures depend on its size.", "Densities of states are of both spins, and are converged to about 5%, except beside narrow peaks and in dips. Those at the Fermi level are averaged over about 0.1 eV, so beside a steep edge they take in its tail.", "The rest of the states lies in shells that aren't named, such as most elements' outer s, or in no orbital, as between the atoms. Most metals' empty p shells aren't projected on, so their neighbours' counts and shares take in part of that weight.", "These states are calculated without spin–orbit coupling, which would split Tl 6p.", "The remaining notes are on the crystal's structure and ground state.", "r²SCAN+U can choose the wrong magnetic order, or give one to a crystal that really has none."], "caution": "The crystal's structure or ground state is in some doubt; see the notes after the results.", "structure": {"cell": {"a": 18.755, "b": 7.549, "c": 10.188, "beta": 119.52}, "sites": [["Tl", "2a", 0, 0, 0], ["Tl", "4i", 0.3121, 0, 0.7646], ["Mo", "4i", 0.2757, 0, 0.3281], ["Mo", "8j", 0.0773, 0.2435, 0.4571], ["Mo", "8j", 0.1393, 0.2509, 0.8446], ["O", "4e", 0.25, 0.25, 0], ["O", "4i", 0.0767, 0, 0.4907], ["O", "4i", 0.1419, 0, 0.8268], ["O", "4i", 0.1843, 0, 0.1645], ["O", "4i", 0.2509, 0, 0.4695], ["O", "4i", 0.3429, 0, 0.1904], ["O", "4i", 0.4107, 0, 0.5079], ["O", "8j", 0.0399, 0.2578, 0.6448], ["O", "8j", 0.0904, 0.28, 0.9438], ["O", "8j", 0.0968, 0.238, 0.3119], ["O", "8j", 0.1846, 0.2583, 0.6577]], "relaxed_in": "r²SCAN+U (U = 2.7 eV on Mo)", "starting_structure": "a calculated one from the Materials Project"}, "values": {"filled_shells": {"Tl 6s": {"electrons_per_atom": 1.9, "centre_eV": -4.07, "lower_mark_eV": -6.7, "upper_mark_eV": -2.3}, "Tl 6p": {"electrons_per_atom": 0.4, "centre_eV": -5.16, "lower_mark_eV": -7.2, "upper_mark_eV": -2.9}, "Mo 4d": {"electrons_per_atom": 3.4, "centre_eV": -6.13, "lower_mark_eV": -7.8, "upper_mark_eV": -3.3}, "O 2p": {"electrons_per_atom": 4.7, "centre_eV": -4.75, "lower_mark_eV": -7.3, "upper_mark_eV": -2.9}}, "states_at_the_fermi_level_per_eV_per_atom": 0.013, "mean_states_per_eV_per_atom_in_ranges_from_the_fermi_level": {"−1.5 to 0 eV": 0.047, "−0.3 to 0 eV": 0.013, "0 to 0.3 eV": 0.06, "0 to 1.5 eV": 0.25}, "shares_at_the_fermi_level_percent": {"Mo 4d": 63, "O 2p": 34, "the rest": 3}, "states_at_the_fermi_level_per_eV_per_atom_of_its_element": {"Tl 6s": 0.0, "Tl 6p": 0.0, "Mo 4d": 0.034, "O 2p": 0.006}}, "ground_state": {"method": "r²SCAN+U", "program": "our DFT code", "energy_above_hull_meV_per_atom": 16, "magnetic_order": "ferromagnetic", "kind_of_order_is_decided_in_this_method": false}, "notes_on_the_results": {"notes": ["Within 1.5 eV of the Fermi level the density of states, per eV and atom and averaged over about 0.1 eV, is highest (0.58) at +1.15 eV. Unaveraged, it is under 0.002, as in a gap or a very light band, from about −2.07 to −1.37 eV.", "The remaining notes are on the crystal's structure and ground state.", "The magnetic order is undecided, since the lowest states are too close to rank with confidence.", "The electrons with a U may settle in several states, and this is the lowest that a search found in this cell.", "The crystal comes out as a metal with its U, which suits insulators: a U favours moments, and an order of charges or orbitals that would open a gap can be missed."]}, "run_times": {"this_property": ["Our DFT code, r²SCAN+U single point with density of states (43 atoms, 100 k-points, 800-point k-mesh for the density of states, spin-polarised): 10 min on 16 vCPUs (AMD EPYC)."]}}